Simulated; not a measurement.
{"material": "amorphous SiO₂/largely crystalline HfO₂ with an oxide layer of 75% Pm and 25% Sn", "family": "dipole layers between amorphous silica and largely crystalline hafnia", "design": {"dopant": "Sn", "codopant": "Pm", "share": 75}, "added_cations_1e14_per_cm2": {"Pm": 5.44, "Sn": 1.81}, "method": "Learned potentials made this structure. NEP89 quenched the two films, and PET-MAD relaxed them, and then, with every mass set to 25 u, melted the middle of the stack at 5000 K, held it at 3200 K for 4.5 ps, cooled it to 1400 K in 9 ps and then to 100 K, and relaxed it. r²SCAN in our DFT code at 500 eV (PAW, Γ point, dipole correction) then relaxed it for up to 12 steps, towards 0.12 eV/Å. Atoms tagged 0 stayed where the potentials put them, and those tagged 2 moved as one body. The undoped stacks' and crystalline oxides' values were calculated beforehand in our DFT code, with the same PAW files. A threshold shift is the vacuum step of a blank, which is the same stack with a layer of HfO₂, less this stack's. The learned potential is poor for open 4f shells, so it melted La in place of Pm, and only the DFT relaxation tells the two apart. There Pm is trivalent, with its 4f electrons held in the core, so their levels are left out of the gap.", "check_against_measurements": "This method missed its check: for six elements, differences between mean shifts were 0.32 V off, where 0.25 was allowed and predicting no change gives 0.44. That supports a large change's direction, and not its size. The other quantities are unchecked. No measured shift was compared for Pm. No measured shift was compared for Sn.", "limits": "There is no silicon channel, gate metal or fixed charge, and the layer was put at the interface by hand. The potentials have no explicit long-range electrostatics. PET-MAD's energies favour large dipoles more than r²SCAN's do, so it probably exaggerates differences between layers. The slab's free faces can set its gap. The melt's height is fixed by an assumed volume for each oxide, which the added thickness mostly repeats.", "note": "This is one small glass. Its step scatters from glass to glass by 0.6 to 1.2 V, depending on the layer, so only the mean of many is a prediction. A state's shares are as our DFT code divides it among the atoms, and another division would give other shares.", "caution": "Some of these results are doubtful; see the notes after them.", "zero_of_the_shifts": "The blank only adds HfO₂ to HfO₂, which should shift nothing, yet its vacuum step lies 0.26 ± 0.05 V from that of the stack with no layer, for an unknown cause. So the zero of these shifts is unsure by about that much, and those from the blank were mostly more negative than the measured ones.", "threshold_shift_of_all_cells_V": {"mean": -0.425, "standard_error": 0.08, "cells": 123, "mean_from_the_stack_with_no_layer": -0.168}, "r2SCAN": {"vacuum_step_hafnia_less_silica_eV": -1.111, "slab_gap_eV": 3.733, "highest_filled_state_shares": {"O": 0.95, "Si": 0.01, "Hf": 0.0, "Pm": 0.03, "Sn": 0.01}, "lowest_empty_state_shares": {"O": 0.61, "Si": 0.03, "Hf": 0.07, "Pm": 0.06, "Sn": 0.23}, "threshold_shift_V": -0.816, "largest_force_left_eV_per_angstrom": 0.449, "dopants": {"Pm": {"effective_coordination_number": 5.26, "oxygen_bond_angstrom": 2.363, "share_of_its_oxygens_on_Si": 0.71, "share_of_its_oxygens_on_Hf": 0.29}, "Sn": {"effective_coordination_number": 4.89, "oxygen_bond_angstrom": 2.03, "share_of_its_oxygens_on_Si": 0.36, "share_of_its_oxygens_on_Hf": 0.55}}, "Si_O_Si_bridges": 39, "oxygens_on_one_Si": 18, "O_O_bonds": 0}, "structure_from_the_learned_potentials": {"cell_angstrom": [10.5, 10.5, 29.0], "elements": "O O O O Si O O Si Si Si O O Si O O O O Si Si O O O O O Si Si O Si O O O O O Si Si Si O Si Si Si Si O O O O O O Si O O O O O O O O O O Si Si Si O O Si O O Si O O O Si O O O O O Hf O O Hf O O O O Hf O O O O O O O Hf O Hf O Hf O O Hf O O Hf Hf Hf Hf O Hf Hf O O Hf O O Hf O O O O O O Hf Hf O Hf O O O O O Hf Hf Hf O O Hf O Hf O O Hf O O O O O Pm Pm O Pm O Pm Pm O Sn O O O O O Sn O Pm O O", "tags": "101101000001100010010001011001010111111110001101100101011110111010010001211112222122122111112211122211121112211212122121211121121212222212211222111111111111111111111", "positions_angstrom": [[2.205, 7.97, 9.505], [8.428, 9.501, 7.257], [1.236, 2.429, 9.458], [0.602, 5.535, 15.481], [6.46, 1.243, 5.781], [6.706, 6.105, 14.75], [7.334, 5.438, 5.498], [0.918, 10.482, 6.295], [5.293, 10.36, 8.025], [8.407, 6.592, 5.956], [3.147, 2.494, 5.864], [2.764, 4.415, 14.448], [5.945, 10.341, 11.184], [2.041, 4.934, 5.834], [6.105, 4.55, 7.747], [6.341, 0.931, 7.373], [5.435, 0.015, 9.631], [0.314, 2.493, 8.108], [7.405, 8.448, 7.953], [1.941, 1.561, 11.947], [0.814, 1.424, 7.017], [8.409, 8.034, 5.126], [5.873, 8.886, 7.564], [4.862, 5.296, 9.907], [0.693, 5.272, 6.702], [5.92, 2.568, 10.972], [5.679, 3.842, 11.984], [3.574, 0.929, 5.909], [9.287, 2.164, 8.501], [5.058, 2.765, 9.622], [3.861, 0.274, 7.385], [5.456, 1.304, 11.861], [2.281, 0.068, 5.397], [1.064, 9.117, 9.08], [8.251, 2.558, 16.419], [2.127, 5.05, 13.058], [5.262, 6.469, 12.235], [0.984, 6.844, 9.385], [8.988, 2.465, 10.107], [5.512, 6.218, 15.787], [1.97, 0.964, 13.519], [7.872, 6.982, 7.448], [10.147, 10.115, 5.346], [5.003, 0.852, 5.111], [7.487, 10.199, 11.654], [10.343, 8.05, 9.423], [0.218, 3.897, 7.366], [10.196, 5.005, 11.512], [2.248, 9.896, 13.448], [9.927, 5.966, 5.931], [1.153, 6.205, 7.929], [5.224, 9.075, 11.81], [7.592, 0.254, 5.12], [3.108, 1.747, 14.426], [3.555, 4.084, 7.874], [7.446, 2.375, 10.514], [9.212, 1.222, 16.353], [9.492, 3.943, 10.506], [1.009, 1.344, 10.669], [6.264, 4.364, 6.116], [4.739, 5.176, 11.519], [1.24, 10.39, 10.012], [0.758, 5.801, 10.557], [4.898, 4.13, 8.788], [9.896, 1.444, 11.031], [6.743, 2.852, 5.666], [3.355, 4.049, 6.249], [3.244, 4.693, 11.915], [0.94, 9.397, 7.499], [4.732, 4.597, 5.56], [8.635, 9.6, 5.648], [7.446, 8.357, 9.548], [4.484, 9.537, 22.074], [0.132, 9.518, 18.226], [0.081, 6.07, 18.177], [8.846, 8.411, 13.485], [9.469, 4.393, 18.556], [7.253, 0.79, 23.834], [1.955, 9.535, 21.868], [0.713, 2.537, 23.456], [7.252, 7.793, 23.845], [4.052, 6.84, 15.202], [7.252, 4.286, 23.84], [4.809, 4.291, 23.882], [4.262, 0.759, 18.688], [4.809, 7.785, 23.885], [4.488, 2.539, 22.069], [8.345, 7.939, 20.187], [8.362, 0.826, 20.152], [5.428, 2.382, 18.136], [0.533, 4.368, 19.933], [2.578, 6.971, 17.781], [5.958, 2.538, 23.462], [9.731, 9.536, 22.077], [4.264, 4.058, 18.326], [3.05, 4.275, 20.047], [6.864, 2.501, 19.786], [4.811, 0.79, 23.885], [7.204, 6.046, 21.885], [5.956, 9.537, 23.466], [0.553, 7.755, 19.974], [3.093, 7.773, 20.189], [9.607, 0.759, 18.466], [0.707, 6.038, 23.458], [1.628, 2.59, 19.747], [1.621, 9.515, 19.753], [0.168, 2.59, 18.188], [3.37, 7.787, 22.354], [5.952, 6.038, 23.466], [8.321, 4.139, 20.223], [2.524, 4.396, 17.233], [8.617, 7.789, 22.367], [8.04, 2.575, 18.096], [7.202, 9.539, 21.881], [6.65, 5.988, 19.83], [4.486, 6.039, 22.066], [10.065, 4.291, 23.887], [5.088, 4.727, 16.356], [2.006, 7.79, 23.832], [5.761, 0.765, 20.116], [9.733, 6.041, 22.073], [1.676, 6.104, 19.608], [6.921, 9.587, 19.843], [0.572, 0.805, 19.934], [3.372, 4.288, 22.35], [5.568, 9.686, 18.03], [9.176, 3.92, 16.337], [1.959, 2.54, 21.868], [5.767, 4.142, 19.961], [2.006, 4.284, 23.825], [4.302, 7.934, 18.485], [3.374, 0.788, 22.351], [8.62, 4.29, 22.365], [10.066, 0.789, 23.885], [9.735, 2.541, 22.073], [0.711, 9.535, 23.458], [8.738, 7.895, 16.513], [8.623, 0.789, 22.362], [2.006, 0.785, 23.822], [5.799, 7.906, 19.933], [9.476, 7.761, 18.493], [1.956, 6.044, 21.872], [10.064, 7.786, 23.889], [7.208, 2.543, 21.879], [5.803, 7.448, 16.868], [3.073, 0.777, 20.298], [9.096, 6.388, 14.695], [3.634, 8.183, 13.128], [8.102, 9.705, 18.186], [4.989, 3.052, 14.498], [0.698, 4.331, 12.644], [1.003, 2.988, 15.844], [8.723, 0.052, 13.7], [2.902, 2.202, 18.197], [2.415, 5.957, 16.009], [7.04, 2.526, 15.378], [9.067, 5.871, 12.226], [4.873, 5.972, 18.709], [3.037, 9.635, 18.288], [8.034, 5.973, 18.412], [7.055, 9.032, 16.551], [0.522, 1.332, 14.18], [7.446, 7.68, 11.628], [1.955, 6.627, 13.239], [6.806, 10.052, 14.957]]}, "structure_after_r2SCAN": {"cell_angstrom": [10.5, 10.5, 29.0], "elements": "O O O O Si O O Si Si Si O O Si O O O O Si Si O O O O O Si Si O Si O O O O O Si Si Si O Si Si Si Si O O O O O O Si O O O O O O O O O O Si Si Si O O Si O O Si O O O Si O O O O O Hf O O Hf O O O O Hf O O O O O O O Hf O Hf O Hf O O Hf O O Hf Hf Hf Hf O Hf Hf O O Hf O O Hf O O O O O O Hf Hf O Hf O O O O O Hf Hf Hf O O Hf O Hf O O Hf O O O O O Pm Pm O Pm O Pm Pm O Sn O O O O O Sn O Pm O O", "tags": "101101000001100010010001011001010111111110001101100101011110111010010001211112222122122111112211122211121112211212122121211121121212222212211222111111111111111111111", "positions_angstrom": [[2.017, 8.012, 9.682], [8.428, 9.501, 7.257], [1.218, 2.453, 9.468], [0.211, 5.281, 14.968], [6.46, 1.243, 5.781], [6.413, 6.154, 14.34], [7.334, 5.438, 5.498], [0.918, 10.482, 6.295], [5.293, 10.36, 8.025], [8.407, 6.592, 5.956], [3.147, 2.494, 5.864], [2.453, 4.236, 14.126], [5.781, 10.371, 11.194], [2.041, 4.934, 5.834], [6.105, 4.55, 7.747], [6.341, 0.931, 7.373], [5.34, 0.038, 9.624], [0.314, 2.493, 8.108], [7.405, 8.448, 7.953], [1.89, 1.521, 11.935], [0.814, 1.424, 7.017], [8.409, 8.034, 5.126], [5.873, 8.886, 7.564], [4.846, 5.329, 9.844], [0.693, 5.272, 6.702], [5.814, 2.586, 10.985], [5.43, 3.861, 11.971], [3.574, 0.929, 5.909], [9.287, 2.164, 8.501], [5.004, 2.762, 9.607], [3.861, 0.274, 7.385], [5.292, 1.338, 11.857], [2.281, 0.068, 5.397], [0.909, 9.159, 9.086], [7.828, 2.569, 15.821], [1.813, 4.908, 12.778], [5.015, 6.544, 12.068], [0.813, 6.88, 9.336], [8.867, 2.513, 10.054], [5.106, 6.246, 15.229], [1.788, 0.82, 13.472], [7.872, 6.982, 7.448], [10.147, 10.115, 5.346], [5.003, 0.852, 5.111], [7.329, 10.205, 11.588], [10.189, 8.074, 9.247], [0.218, 3.897, 7.366], [9.89, 5.022, 11.346], [2.097, 9.765, 13.287], [9.927, 5.966, 5.931], [1.153, 6.205, 7.929], [5.015, 9.115, 11.777], [7.592, 0.254, 5.12], [2.839, 1.574, 14.472], [3.555, 4.084, 7.874], [7.348, 2.394, 10.565], [8.752, 1.213, 15.772], [9.245, 4.062, 10.228], [0.899, 1.411, 10.687], [6.264, 4.364, 6.116], [4.562, 5.197, 11.422], [0.98, 10.425, 10.03], [0.492, 5.901, 10.524], [4.898, 4.13, 8.788], [9.802, 1.608, 11.065], [6.743, 2.852, 5.666], [3.355, 4.049, 6.249], [2.999, 4.794, 11.642], [0.94, 9.397, 7.499], [4.732, 4.597, 5.56], [8.635, 9.6, 5.648], [7.403, 8.326, 9.546], [3.881, 9.594, 21.426], [-0.445, 9.559, 17.634], [-0.505, 6.122, 17.481], [8.693, 8.32, 13.244], [8.919, 4.438, 17.944], [6.65, 0.848, 23.185], [1.352, 9.592, 21.219], [0.11, 2.594, 22.808], [6.649, 7.85, 23.197], [3.695, 6.828, 14.553], [6.649, 4.343, 23.192], [4.206, 4.348, 23.234], [3.681, 0.88, 17.987], [4.206, 7.842, 23.236], [3.885, 2.596, 21.42], [7.704, 7.961, 19.572], [7.771, 0.889, 19.545], [4.885, 2.482, 17.474], [0.01, 4.454, 19.266], [1.972, 7.317, 16.932], [5.354, 2.595, 22.814], [9.128, 9.594, 21.428], [3.749, 4.183, 17.767], [2.522, 4.276, 19.485], [6.311, 2.586, 19.138], [4.207, 0.847, 23.236], [6.6, 6.103, 21.236], [5.353, 9.594, 22.817], [0.015, 7.74, 19.298], [2.502, 7.847, 19.489], [9.054, 0.802, 17.899], [0.104, 6.095, 22.81], [1.085, 2.638, 19.128], [1.041, 9.528, 19.11], [-0.37, 2.629, 17.609], [2.766, 7.844, 21.705], [5.349, 6.095, 22.817], [7.803, 4.105, 19.594], [1.946, 4.789, 16.964], [8.013, 7.846, 21.719], [7.524, 2.561, 17.47], [6.599, 9.596, 21.232], [6.035, 6.167, 19.201], [3.883, 6.096, 21.417], [9.462, 4.348, 23.239], [4.658, 4.771, 15.832], [1.403, 7.848, 23.183], [5.163, 0.858, 19.438], [9.129, 6.098, 21.424], [1.192, 6.1, 18.792], [6.308, 9.696, 19.212], [0.013, 0.845, 19.335], [2.769, 4.346, 21.702], [4.984, 9.8, 17.316], [8.712, 3.943, 15.777], [1.356, 2.597, 21.219], [5.245, 4.266, 19.3], [1.403, 4.342, 23.176], [3.696, 8.087, 17.774], [2.771, 0.845, 21.703], [8.017, 4.347, 21.717], [9.462, 0.846, 23.237], [9.132, 2.598, 21.425], [0.108, 9.592, 22.809], [8.244, 7.936, 15.993], [8.02, 0.846, 21.714], [1.402, 0.842, 23.173], [5.172, 8.053, 19.275], [8.919, 7.794, 17.938], [1.353, 6.101, 21.224], [9.46, 7.843, 23.241], [6.605, 2.6, 21.23], [5.314, 7.477, 16.343], [2.519, 0.94, 19.622], [8.729, 6.294, 14.462], [3.14, 8.045, 12.414], [7.534, 9.77, 17.603], [4.58, 2.946, 14.23], [0.429, 4.174, 12.308], [0.686, 3.042, 15.494], [8.613, -0.024, 13.506], [2.309, 2.347, 17.457], [1.945, 6.084, 15.368], [6.661, 2.524, 14.759], [8.741, 5.813, 12.104], [4.188, 6.112, 18.139], [2.446, 9.781, 17.667], [7.453, 6.002, 17.832], [6.548, 9.048, 15.97], [0.301, 1.191, 14.008], [7.166, 7.749, 11.645], [1.557, 6.474, 13.108], [6.537, 10.096, 14.402]]}, "notes_on_the_results": {"known_limit": "Where our DFT code holds a lanthanide's 4f shell in the core, it uses pslibrary's PAW files with an added f projector. That projector was set by agreement with VASP, so a repeat in VASP isn't wholly independent. "}, "run_times": ["melt and quench of 2 cells with the learned potential PET-MAD, 64 runs (165 atoms): 2,199 to 6,314 s each on 4 vCPUs (AMD EPYC, Intel Xeon).", "r²SCAN relaxation in our DFT code, 126 runs (165 atoms): 157 to 1,215 s each on 16 vCPUs (AMD EPYC, Intel Xeon).", "HSE06 single point in our DFT code, 4 runs (165 atoms): 413 to 1,012 s each on 16 vCPUs (AMD EPYC, Intel Xeon)."]}